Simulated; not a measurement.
{"formula": "CsAg3SeS", "space_group": "P3m1", "property": "relaxed structure and formation energy", "method": {"name": "r²SCAN+rVV10", "program": "dft"}, "notes": ["A learned potential took the relaxation's first steps, and DFT finished it. No distortion of lower symmetry was looked for, except any that an order of spins or orbitals brings, so the crystal may be unstable against one.", "The hull is built from a list of measured and predicted phases of these elements, in the same method. Most of those were relaxed by a learned potential and then loosely by DFT, which in a few left the potential's cell as it was.", "In our tests the cohesive energies of 22 transition metals missed by 0.4 eV per atom on average, and a compound carries its elements' errors in proportion.", "The formation energy is relative to bcc Cs, fcc Ag, trigonal Se and orthorhombic S₈.", "Our list of phases has no other structure of this formula, so none was compared.", "r²SCAN+rVV10 puts Cu's and Ag's filled d levels too high, so such a compound's gap is typically 0.6 to 1.1 eV too narrow, and can close."], "values": {"formation_energy_eV_per_atom": -0.483, "energy_above_hull_meV_per_atom": 40, "cohesive_energy_eV_per_atom": 3.16, "band_gap_eV": 2.12, "gap_is_direct": false, "least_direct_gap_eV": 2.5, "density_g_per_cm3": 5.21, "volume_Å3_per_atom": 30.15, "magnetic_order": "none", "dimensions_of_bonding": 3, "is_polar": true, "nearest_neighbours_Å": {"Ag–S": 2.39, "Ag–Se": 2.49, "Cs–S": 3.62}, "neighbours": {"Cs": "3 S at 3.62 Å and 3 Se at 3.65 Å", "Ag": "1 S at 2.39 Å, 1 Se at 2.49 Å (S–Ag–Se 178°) and 4 Ag (2 at 2.95 and 2 at 2.97 Å)", "Se": "3 Ag at 2.49 Å and 3 Cs at 3.65 Å [SeAg₃Cs₃ octahedron, angles 73 to 108°]", "S": "3 Ag at 2.39 Å and 3 Cs at 3.62 Å"}, "lowest_mixture_of_other_formulas": [{"formula": "CsAg3S2", "space_group": "C2/m", "share_of_atoms": 0.5, "formation_energy_eV_per_atom": -0.513, "structure_is_from": "the Materials Project"}, {"formula": "CsAg3Se2", "space_group": "C2/m", "share_of_atoms": 0.5, "formation_energy_eV_per_atom": -0.534, "structure_is_from": "the Materials Project"}], "energy_above_that_mixture_meV_per_atom": 40}, "structure": {"cell": {"a": 5.92, "c": 5.961}, "sites": [["Cs", "1a", 0, 0, 0], ["Ag", "3d", 0.5006, 0.4994, 0.4809], ["Se", "1b", "1/3", "2/3", 0.7836], ["S", "1c", "2/3", "1/3", 0.1998]], "relaxed_in": "r²SCAN+rVV10", "before_relaxation": {"source": "a calculated one from the Open Quantum Materials Database", "space_group": "P3m1", "cell": {"a": 6.049, "c": 6.532}, "sites": [["Cs", "1a", 0, 0, 0], ["Ag", "3d", 0.502, 0.498, 0.4957], ["Se", "1b", "1/3", "2/3", 0.7697], ["S", "1c", "2/3", "1/3", 0.2385]]}}, "notes_on_the_results": {"notes": ["No moments survive from a start with parallel spins.", "The band gap is indirect, from A to a point near k = (0, 0, 0.1). The least direct gap lies at a point near k = (0, 0, 0.19). Here k is in the reciprocal axes of the conventional cell."], "on_the_method": {"known_error": "On compounds with a large volume per atom in our tests, it missed measured formation enthalpies by 0.06 eV per atom and volumes by 1.7% on average. Its competing phases and elements may have used any of our builds. Put on one zero, their energies agreed within 0.13 meV per atom in nine of ten, but about one magnetic run in fifty ended in another state."}}, "run_times": {"relaxation_and_ground_state": ["The learned potential PET-MAD, first guess at the structure, which DFT may not use (6 atoms): 13 s on 4 vCPUs (Intel Xeon).", "r²SCAN+rVV10 single point, 2 runs (6 atoms): 9 s (4×4×4 k-mesh, spin-polarised) and 15 s (336 k-points) on 4 vCPUs (Intel Xeon).", "r²SCAN+rVV10 relaxation (6 atoms, 4×4×4 k-mesh, 7 steps): 18 s on 4 vCPUs (AMD EPYC).", "r²SCAN+rVV10 single point with band energies, 2 runs (6 atoms, 4×4×4 k-mesh): 9 s (bands at 16 k-points) and 19 s (bands at 59 k-points) on 4 vCPUs (Intel Xeon).", "Together these used 5.5 vCPU-minutes."]}}